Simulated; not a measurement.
{"formula": "Ga2SnTe", "space_group": "I-42d", "property": "Seebeck coefficient against doping and temperature", "of": {"carriers": "electrons"}, "method": {"name": "Boltzmann equation at a constant relaxation time, on HSE06's bands with spin–orbit coupling, as our own script fitted them to its levels and r²SCAN's", "program": "The DFT code and BoltzTraP2 26.3.1", "known_error": "In our tests on 16 doped crystals with gaps under 1 eV in r²SCAN, it missed 66 measured coefficients by 20 μV/K in the median, and nine in ten by under 70."}, "notes": ["BoltzTraP2 interpolated the bands from 171 k-points that symmetry leaves distinct, and misses further points near the edges by about 2 meV.", "The undoped values hang on the gap, and the coefficient above all on the assumption that electrons and holes have the same relaxation time. At 300 and 600 K they hold only for a perfect crystal, since a real one's defects can outnumber so few carriers. At 300 K the coefficient can be tens of μV/K off, since the sums count no state over 18 kT from the Fermi level.", "Each mass is that of one parabolic band with as many electrons and the same conductivity or Seebeck coefficient. Those are of the electrons alone, and count the undoped crystal's own among them.", "The values without an axis are for grains of all orientations side by side.", "While one sign of carrier conducts, the coefficient depends on how the relaxation time changes with energy, and not on its length. The second set of values has scattering in proportion to the density of states, which in doped crystals missed measurements by more, nearly always falling short, and sometimes had the wrong sign.", "Doping only moves the Fermi level in the static crystal's bands, which is crude at 10²¹ per cm³. Phonon drag and polarons are left out, and whether the crystal can be so doped or so heated isn't calculated.", "The remaining notes are on the crystal's structure and ground state.", "The ground state's two gaps alone don't show whether spin–orbit coupling has inverted the bands.", "With spin–orbit coupling a gap in r²SCAN+rVV10 is usually too narrow, unless the bands are inverted, so it needn't be nearer the real one than the gap without."], "caution": "Some of these results are doubtful; see the notes after them.", "structure": {"cell": {"a": 6.16, "c": 12.425}, "sites": [["Ga", "8d", 0.2319, 0.25, 0.125], ["Sn", "4a", 0, 0, 0], ["Te", "4b", 0, 0, 0.5]], "relaxed_in": "r²SCAN+rVV10", "starting_structure": "a calculated one from the Alexandria database"}, "values": {"net_doping_per_cm3": [1e+18, 1e+19, 1e+20, 1e+21], "seebeck_coefficient_microvolt_per_K": {"300 K": [-118, -94, -83, null], "600 K": [-272, -200, -142, null], "900 K": [-398, -299, -188, null]}, "seebeck_coefficient_with_scattering_by_density_of_states_microvolt_per_K": {"300 K": [-65, 35, -9, null], "600 K": [-147, -13, 35, null], "900 K": [-232, -76, 24, null]}, "seebeck_coefficient_by_axis_microvolt_per_K": {"a": {"300 K": [-118, -94, -82, null], "600 K": [-273, -200, -142, null], "900 K": [-398, -299, -188, null]}, "c": {"300 K": [-118, -93, -84, null], "600 K": [-272, -200, -143, null], "900 K": [-398, -299, -187, null]}}, "conductivity_over_relaxation_time_1e18_per_ohm_m_s": {"300 K": [0.54, 3.0, 18, null], "600 K": [0.38, 2.6, 17, null], "900 K": [0.29, 2.1, 16, null]}, "conductivity_over_relaxation_time_by_axis_1e18_per_ohm_m_s": {"a": {"300 K": [0.53, 3.0, 17, null], "600 K": [0.38, 2.5, 17, null], "900 K": [0.29, 2.1, 16, null]}, "c": {"300 K": [0.56, 3.1, 18, null], "600 K": [0.4, 2.7, 18, null], "900 K": [0.3, 2.2, 17, null]}}, "undoped_seebeck_coefficient_microvolt_per_K": {"300 K": -740, "600 K": -369, "900 K": -278}, "undoped_seebeck_coefficient_with_scattering_by_density_of_states_microvolt_per_K": {"300 K": -919, "600 K": -450, "900 K": -308}, "undoped_seebeck_coefficient_by_axis_microvolt_per_K": {"a": {"300 K": -736, "600 K": -369, "900 K": -278}, "c": {"300 K": -747, "600 K": -371, "900 K": -279}}, "undoped_conductivity_over_relaxation_time_1e18_per_ohm_m_s": {"300 K": 1.8e-05, "600 K": 0.011, "900 K": 0.13}, "undoped_conductivity_over_relaxation_time_by_axis_1e18_per_ohm_m_s": {"a": {"300 K": 1.8e-05, "600 K": 0.011, "900 K": 0.13}, "c": {"300 K": 1.9e-05, "600 K": 0.012, "900 K": 0.14}}, "undoped_carriers_of_each_sign_per_cm3": {"300 K": 26000000000000.0, "600 K": 2.3e+16, "900 K": 4.2e+17}, "fermi_level_above_the_conduction_band_bottom_eV": {"300 K": [0.07, 0.23, 0.36, null], "600 K": [0.01, 0.17, 0.34, null], "900 K": [-0.09, 0.09, 0.3, null]}, "conductivity_mass_in_electron_masses": {"300 K": [0.053, 0.093, 0.16, null], "600 K": [0.074, 0.11, 0.16, null], "900 K": [0.11, 0.13, 0.17, null]}, "seebeck_mass_in_electron_masses": {"300 K": [0.044, 0.15, 0.62, null], "600 K": [0.088, 0.22, 0.61, null], "900 K": [0.24, 0.34, 0.62, null]}, "highest_power_factor_over_relaxation_time_1e10_W_per_m_K2_s": {"300 K": 12, "600 K": 38, "900 K": 68}, "doping_at_that_power_factor_per_cm3": {"300 K": 1e+20, "600 K": 2e+20, "900 K": 3e+20}, "seebeck_coefficient_at_that_power_factor_microvolt_per_K": {"300 K": -74, "600 K": -110, "900 K": -126}, "with_a_coefficient_of_at_least_100_microvolt_per_K": {"highest_power_factor_over_relaxation_time_1e10_W_per_m_K2_s": {"300 K": 11}, "doping_at_that_power_factor_per_cm3": {"300 K": 6e+19}, "seebeck_coefficient_at_that_power_factor_microvolt_per_K": {"300 K": -100}}, "gap_of_these_bands_eV": 0.56}, "ground_state": {"method": "r²SCAN+rVV10", "program": "dft", "energy_above_hull_meV_per_atom": 41, "magnetic_order": "none"}, "notes_on_the_results": {"notes": ["The bands are r²SCAN's, corrected by a fit to HSE06's own levels at 51 k-points. Near the edges the fit misses a point that is left out of it by about 4 meV, on average.", "The bands have a gap of 0.56 eV, against a gap of 0.21 eV in r²SCAN with spin–orbit coupling. HSE06 was made self-consistent on a thin k-mesh, which can widen a narrow gap by about 0.05 eV.", "Within 0.3 eV of their bottom, the conduction bands have minima at Γ (one valley) and at the zone-boundary point k = (0.5, 0.5, 0) (2 valleys, shared by 2 bands, 0.27 eV higher). Here k is in the reciprocal axes of the conventional cell. Valleys with a barrier of under 15 meV between them count as one.", "The undoped crystal's own electrons and holes change the coefficient by 10 μV/K or more up to 10¹⁸ per cm³ at 900 K, and the second set's often at heavier doping and lower temperature too. Those values hang on the gap, and on giving electrons and holes the same relaxation time.", "A null Seebeck coefficient at one doping is where the Fermi level would lie over 0.5 eV beyond the gap, which wasn't calculated.", "The highest power factor is sought among the dopings of 10¹⁷ to 10²¹ per cm³ that give the coefficient the carriers' own sign, and leave the Fermi level within 0.5 eV of the gap. At 300 K its coefficient is under 100 μV/K in size, so the carriers' own conduction of heat would leave a poor thermoelectric.", "The remaining notes are on the crystal's structure and ground state.", "In r²SCAN+rVV10, a gap as narrow as this crystal's is often half the real one, or less."]}, "run_times": {"this_property": ["r²SCAN single point, 2 runs (8 atoms): 5 s (36 k-points) and 19 s (144 k-points) on 4 vCPUs.", "r²SCAN single point with band energies, 3 runs (8 atoms, 5×5×5 k-mesh): from 12 s (bands at 10 k-points) to 22 s (bands at 61 k-points) on 4 vCPUs, summing to 47 s.", "r²SCAN+SOC single point with band energies, 6 runs (8 atoms, 75 k-points): from 14 s (bands at 13 k-points) to 30 s (bands at 58 k-points) on 16 vCPUs (AMD EPYC), summing to 2.1 min.", "r²SCAN+SOC single point with band energies (8 atoms, 75 k-points, bands at 5 k-points): 33 s on 4 vCPUs (AMD EPYC).", "Gaussian-process model of a hybrid's correction to the bands, 4 runs: 1 to 2 s each on 4 vCPUs (AMD EPYC), summing to 6 s.", "HSE06+SOC single point with band energies, 3 runs (8 atoms, 16 k-points, light settings): from 2.3 min to 3.9 min (both of those: bands at 14 k-points) on 16 vCPUs (AMD EPYC), summing to 9.8 min.", "BoltzTraP2, band interpolation and Boltzmann transport (8 atoms, 14 bands, 171 irreducible k-points): 9 s on 4 vCPUs (AMD EPYC).", "BoltzTraP2, band interpolation and search for valleys (8 atoms, 14 bands, 171 irreducible k-points): 6 s on 4 vCPUs (AMD EPYC).", "Together these used 3.3 vCPU-hours."]}}